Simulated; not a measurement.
{"formula": "La6MgSi2", "space_group": "Immm", "property": "relaxed structure and formation energy", "method": {"name": "r²SCAN", "program": "dft", "known_error": "On alloys and other crystals with few anions or none in our tests, it missed measured formation enthalpies by 0.05 eV per atom and volumes by 1.5% on average. Its competing phases and elements may have used any of our builds. Put on one zero, their energies agreed within 0.13 meV per atom in nine of ten, but about one magnetic run in fifty ended in another state."}, "notes": ["A learned potential took the relaxation's first steps, and DFT finished it. No distortion of lower symmetry was looked for, except any that an order of spins or orbitals brings, so the crystal may be unstable against one.", "The hull is built from a list of measured and predicted phases of these elements, in the same method. Most of those were relaxed by a learned potential and then loosely by DFT, which in a few left the potential's cell as it was.", "The states at the Fermi level are averaged over about 0.1 eV.", "A label such as La1 counts that element's sites, in the structure's order.", "The formation energy is relative to double hcp La, hcp Mg and diamond Si.", "Our list of phases has no other structure of this formula, so none was compared."], "caution": "Some of these results are doubtful; see the notes after them.", "values": {"formation_energy_eV_per_atom": -0.406, "energy_above_hull_meV_per_atom": 27, "cohesive_energy_eV_per_atom": 4.25, "band_gap_eV": 0.0, "states_at_fermi_level_per_eV_per_atom": 0.81, "unenhanced_sommerfeld_coefficient_mJ_per_K2_per_mol_of_atoms": 1.91, "density_g_per_cm3": 5.25, "volume_Å3_per_atom": 32.1, "magnetic_order": "ferromagnetic", "kind_of_order_is_decided_in_this_method": true, "net_moment_μB_per_formula_unit": 0.82, "dimensions_of_bonding": 3, "is_polar": false, "nearest_neighbours_Å": {"Si–Si": 2.4, "La–Si": 3.05, "La–Mg": 3.37}, "neighbours": {"La1": "2 Si at 3.05 and 3.42 Å, 2 Mg at 3.37 and 3.47 Å and 8 La at 3.72 to 3.95 Å", "La2": "3 Si (1 at 3.08 and 2 at 3.22 Å), 10 La at 3.61 to 4.00 Å and 1 Mg at 3.63 Å", "La3": "3 Si (2 at 3.18 and 1 at 3.29 Å), 2 Mg at 3.37 and 4.13 Å and 9 La at 3.64 to 4.00 Å", "Mg1": "8 La (4 at 3.37 and 4 at 3.47 Å)", "Mg2": "12 La (4 at 3.37, 4 at 3.63 and 4 at 4.13 Å) [distorted icosahedron]", "Si1": "8 La (2 at 3.05, 4 at 3.22 and 2 at 3.29 Å)", "Si2": "1 Si at 2.40 Å and 8 La (2 at 3.08, 4 at 3.18 and 2 at 3.42 Å)"}, "shortest_distances_of_other_pairs_Å": {"Mg–Si": 3.49}, "lowest_mixture_of_other_formulas": [{"formula": "La5Si3", "space_group": "I4/mcm", "share_of_atoms": 0.593, "formation_energy_eV_per_atom": -0.676, "structure_is_from": "the Materials Project"}, {"formula": "La4Mg", "space_group": "I4/mmm", "share_of_atoms": 0.309, "formation_energy_eV_per_atom": -0.065, "structure_is_from": "the Materials Project"}, {"formula": "LaMg", "space_group": "Pm-3m", "share_of_atoms": 0.099, "formation_energy_eV_per_atom": -0.125, "structure_is_from": "the Materials Project"}], "energy_above_that_mixture_meV_per_atom": 27}, "structure": {"cell": {"a": 10.29, "b": 10.495, "c": 10.701}, "sites": [["La", "8l", 0, 0.2029, 0.2555], ["La", "8m", 0.3058, 0, 0.3313], ["La", "8n", 0.2758, 0.1736, 0], ["Mg", "2a", 0, 0, 0], ["Mg", "2c", 0.5, 0.5, 0], ["Si", "4g", 0, 0.3325, 0], ["Si", "4j", 0.5, 0, 0.1122]], "relaxed_in": "r²SCAN", "before_relaxation": {"source": "a calculated one from the Alexandria database", "space_group": "Immm", "cell": {"a": 10.242, "b": 10.338, "c": 10.703}, "sites": [["La", "8l", 0, 0.2085, 0.2461], ["La", "8m", 0.2986, 0, 0.3231], ["La", "8n", 0.2757, 0.1771, 0], ["Mg", "2a", 0, 0, 0], ["Mg", "2c", 0.5, 0.5, 0], ["Si", "4g", 0, 0.3607, 0], ["Si", "4j", 0.5, 0, 0.1123]]}}, "notes_on_the_results": {"notes": ["The relaxed crystal is itself among the listed phases, one from Alexandria.", "DFT often gives a metal weak moments that the real one lacks, so this one's may not be real."]}, "run_times": {"relaxation_and_ground_state": ["The learned potential PET-MAD, first guess at the structure, which DFT may not use (18 atoms): 15 s on 4 vCPUs (Intel Xeon).", "r²SCAN single point, 2 runs (18 atoms): 39 s (192 k-points) and 98 s (16 k-points, spin-polarised) on 4 vCPUs.", "r²SCAN single point, 9 runs (18 atoms): from 11 s (96 k-points, light settings) to 3.5 min (96 k-points, spin-polarised, light settings) on 16 vCPUs (AMD EPYC), summing to 12 min.", "r²SCAN relaxation, 3 runs (18 atoms): from 2.0 min (72 k-points, spin-polarised, 2 steps) to 22 min (72 k-points, spin-polarised, 8 steps) on 4 vCPUs, summing to 26 min.", "r²SCAN single point with band energies (18 atoms, 192 k-points, bands at 90 k-points, spin-polarised): 2.6 min on 16 vCPUs (AMD EPYC).", "Together these used 5.9 vCPU-hours."]}}